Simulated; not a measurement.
{"material": "amorphous Ta₅₅Si₄₅ oxide", "nominal_atomic_percent": {"O": 69.47, "Si": 13.74, "Ta": 16.79}, "how_its_cells_were_made": "The learned potential PET-MAD-S 1.6 cooled 6 melts of about 99 atoms (starting temperature 4400 to 4500 K) at 97 to 99 K/ps, with its pressure corrected to DFT's, to 45% of their starting temperature, and then to 300 K in a few ps. VASP, in r²SCAN+rVV10 without spin, then relaxed each glass's atoms and volume at 0 K. Springs kept the hot anions from pairing. So fast a quench leaves more disorder than a real glass has, and the composition may really crystallise or unmix.", "cell": "Number 6 of 6. One cell's values scatter about the glass's.", "atoms_in_the_cell": {"O": 68, "Si": 14, "Ta": 16}, "structure": {"method": "A learned potential's quench, last relaxed in r²SCAN+rVV10 by our DFT code.", "cubic_cell_side_angstrom": 11.203, "positions_angstrom": {"O": [[3.73, 10.48, 7.13], [6.41, 1.01, 2.03], [10.87, 3.67, 11.04], [3.31, 8.1, 5.97], [3.49, 4.22, 3.65], [8.61, 0.83, 3.36], [9.28, 10.94, 7.61], [0.72, 8.73, 5.52], [3.82, 7.2, 9.1], [10.17, 3.19, 2.76], [3.15, 6.22, 2.03], [5.89, 7.42, 7.6], [5.62, 5.95, 1.48], [7.24, 7.56, 5.4], [6.07, 5.96, 9.81], [1.45, 6.41, 8.37], [10.16, 8.49, 1.11], [7.36, 1.7, 10.05], [4.05, 2.52, 8.47], [9.99, 6.93, 5.92], [1.66, 9.0, 8.17], [2.67, 1.77, 3.44], [0.18, 0.31, 3.61], [7.58, 2.18, 5.35], [10.33, 8.93, 9.06], [6.11, 10.57, 3.91], [1.2, 4.47, 2.45], [2.47, 10.39, 4.5], [4.78, 8.39, 2.06], [1.8, 2.42, 10.24], [4.79, 6.61, 4.02], [1.71, 6.21, 4.87], [0.87, 1.35, 1.41], [6.1, 10.73, 0.22], [3.59, 5.49, 7.05], [7.98, 3.04, 7.81], [9.84, 2.05, 9.35], [7.95, 4.76, 5.75], [10.69, 2.34, 6.83], [10.44, 5.41, 4.08], [1.3, 9.91, 1.69], [5.25, 2.26, 3.96], [0.79, 7.62, 2.72], [9.55, 7.9, 3.66], [5.7, 10.85, 8.85], [5.75, 3.66, 6.65], [7.92, 6.15, 3.04], [8.05, 10.01, 9.78], [7.36, 8.9, 1.93], [3.9, 10.86, 2.15], [3.11, 4.79, 9.59], [5.45, 1.12, 6.67], [10.55, 6.39, 9.79], [9.7, 1.09, 0.73], [5.55, 3.62, 10.58], [5.88, 8.52, 10.06], [4.41, 1.53, 11.17], [10.27, 5.65, 1.55], [0.99, 0.03, 6.79], [8.33, 4.18, 10.14], [8.23, 8.52, 7.62], [1.22, 8.02, 11.11], [3.48, 2.68, 5.83], [8.19, 6.29, 0.38], [3.29, 3.8, 0.95], [7.06, 3.44, 1.23], [6.23, 9.81, 6.5], [0.41, 0.4, 9.57]], "Si": [[8.98, 9.62, 8.51], [4.6, 6.83, 2.41], [8.38, 2.73, 9.31], [10.85, 4.65, 2.73], [6.89, 8.35, 6.75], [7.33, 3.4, 6.38], [6.45, 10.03, 10.01], [2.98, 5.94, 8.51], [2.78, 4.64, 2.2], [4.63, 2.53, 6.98], [5.27, 10.84, 7.3], [5.43, 7.27, 9.15], [3.71, 2.7, 4.22], [0.59, 8.51, 1.37]], "Ta": [[9.84, 5.2, 10.94], [0.67, 7.89, 9.31], [6.62, 5.04, 0.21], [0.11, 1.71, 10.87], [2.11, 9.8, 6.42], [8.55, 6.3, 4.85], [3.51, 3.07, 10.3], [3.45, 6.42, 5.39], [10.8, 0.9, 7.78], [2.01, 0.04, 2.93], [6.8, 1.13, 3.94], [8.65, 7.62, 1.95], [10.23, 1.33, 2.52], [6.19, 1.91, 0.31], [5.58, 10.14, 2.07], [0.11, 7.31, 4.53]]}}, "density": {"method": "The volume that VASP's r²SCAN+rVV10 gave after the learned potential's quench.", "known_error": "It was 4% from the measured density (root mean square) in 45 oxide glasses and dense films.", "g_per_cm3": 5.17}, "thermal_conductivity": {"method": "Calculated by the harmonic theory of Allen and Feldman, in r²SCAN+rVV10 without spin, by our plane-wave PAW DFT code. That relaxed the cell's atoms again at its volume, to 0.003 eV/Å, and found its force constants by perturbation theory, at 500 eV and Γ. They were interpolated to 4×4×4 wavevectors, with the long-ranged forces of the Born charges. A mode's diffusivity sums its couplings to the others by the heat flux, and we gave that sum's delta function a Gaussian's standard deviation of 1.3 meV, which is four spacings of the lower half of the modes. The modes have Bose–Einstein statistics, and the structure is frozen at every temperature. Anharmonicity, the long free paths of sound waves, any electrons' heat and a film's interfaces are left out.", "known_error": "It usually reads low, and it failed its check on films. For about 55 bulk oxide glasses at room temperature, it gave a median 0.8 of the measured value, and 0.65 to 1.1 for eight in ten. About a quarter of those were measured as diffusivities, which we multiplied by our own heat capacities. For 19 oxide and nitride films the median was 0.8 too, but that range was 0.5 to 1.6, and it predicted the changes between one laboratory's films no better than assuming none. In–Zn and In–Ga–Zn oxides read 0.45 to 0.75, and no oxide of Hf or Zr could be checked. Other temperatures are nearly unchecked, and the cold values can be much lower still, as Si₃N₄'s was at 100 K.", "at_300_k_w_per_m_k": 0.646, "along_x_y_and_z_at_300_k_w_per_m_k": [0.702, 0.634, 0.603], "by_temperature_w_per_m_k": {"100 K": 0.355, "150 K": 0.469, "200 K": 0.546, "250 K": 0.603, "300 K": 0.646, "400 K": 0.707, "500 K": 0.746, "600 K": 0.772}}, "dielectric_response": {"method": "Perturbation theory in r²SCAN+rVV10 by our DFT code, on a shifted 2×2×2 mesh, with the ions' part from the harmonic modes at Γ. One soft mode can dominate that part in a cell.", "known_error": "These weren't themselves checked against measurements. In 356 oxide cells both constants were a median 2% above those of a method in VASP, whose static constant erred by about 25% against measured oxides. That one was 1.6 to 1.8 times too high for five of nine films with much La or Zr, and only 0.4 to 0.6 of the four highest measured constants, those of Nb₂O₅, SrTa₂O₆, LaLuO₃ and a bismuth borate.", "electronic_dielectric_constant": 3.2, "static_dielectric_constant": 9.94, "mean_born_charges_e": {"O": -2.08, "Si": 3.76, "Ta": 5.57}}, "run_times": ["r²SCAN+rVV10 relaxation, perturbation theory with a field and Allen–Feldman sums in our DFT code (98 atoms): 495 s on 16 vCPUs (AMD EPYC)."]}